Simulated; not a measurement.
{"formula": "GaNb4S8", "space_group": "F-43m", "property": "relaxed structure and ground state", "method": {"name": "vdW-DF2", "program": "VASP 6.6.1", "in_general": "The crystal is relaxed with density functional theory in VASP, a plane-wave PAW code, using vdW-DF2, a nonlocal van der Waals functional, with spin. DFT starts from a learned potential's guess (PET-MAD or PET-OMat) where that lies near the starting structure, and from the starting structure too where the guess goes far. A few collinear magnetic orders are tried wherever a moment survives, and the relaxation keeps the starting symmetry unless such an order lowers it. All this is at 0 K, for perfectly ordered crystals, without zero-point energy, spin–orbit coupling or a Hubbard U. VASP gives the energies, forces and stresses, and our own optimiser moves the atoms and the cell, with the stress corrected for the finite cutoff."}, "structure": {"cell": {"a": 10.319}, "sites": [["Ga", "4a", 0, 0, 0], ["Nb", "16e", 0.3953, 0.3953, 0.3953], ["S", "16e", 0.1333, 0.1333, 0.1333], ["S", "16e", 0.631, 0.631, 0.631]], "relaxed_in": "vdW-DF2", "starting_structure": "a measured one from the Crystallography Open Database", "before_relaxation": {"space_group": "F-43m", "cell": {"a": 9.985}, "sites": [["Ga", "4a", 0, 0, 0], ["Nb", "16e", 0.3946, 0.3946, 0.3946], ["S", "16e", 0.1329, 0.1329, 0.1329], ["S", "16e", 0.6328, 0.6328, 0.6328]]}}, "values": {"volume_Å3_per_atom": 21.13, "density_g_per_cm3": 4.22, "formation_energy_eV_per_atom": -1.097, "band_gap_eV": 0.0, "magnetic_order": "none"}, "measured": ["Measured at 293 K: a = 9.985 Å (Pocha et al., Journal of the American Chemical Society, 2005; COD 4100183). The relaxed volume is 10.4% larger. In the measured cell, the relaxed fractional coordinates put every atom within 0.04 Å of its measured place."], "notes_on_the_results": {"notes": ["Relaxed GaNb₄S₈: space group F-43m, 13 atoms in the primitive cell, 21.13 Å³ per atom, 4.22 g/cm³", "Neighbours: Ga has 4 S at 2.38 Å [GaS₄ tetrahedron]. Nb has 6 S (3 at 2.46 and 3 at 2.74 Å) and 3 Nb at 3.06 Å [NbS₆ octahedron, uneven bonds, angles 77 to 102°]. S1 has 1 Ga at 2.38 Å and 3 Nb at 2.74 Å. S2 has 3 Nb at 2.46 Å.", "Formation energy: −1.097 eV per atom, from α-Ga (space group Cmce), bcc Nb (space group Im-3m) and orthorhombic S₈ (space group Fddd).", "Magnetism: no moments. No lower state came from starting with parallel spins. The first, coarse run had moments, which died in the relaxation.", "Band gap (vdW-DF2): none, so it is a metal. Its Fermi level lies about 0.2 eV above a gap of about 0.3 eV, with 1 electron between them for every 13 atoms. The density of states at the Fermi level, averaged over about 0.1 eV, is 0.68 per eV per atom."]}, "run_times": {"this_calculation": ["VASP, vdW-DF2 single point, 4 runs (13 atoms): from 41 s (16 k-points, spin-polarised, light settings) to 1.9 min (6×6×6 k-mesh) on 16 vCPUs, summing to 4.7 min.", "The learned potential PET-OMat, finite-difference Hessian to precondition DFT's relaxation, 2 runs (13 atoms): 9 s each on 4 vCPUs (Intel Xeon).", "VASP, vdW-DF2 relaxation, 2 runs (13 atoms, 4×4×4 k-mesh, spin-polarised, 4 steps): 4.7 to 5.7 min each on 16 vCPUs.", "VASP, vdW-DF2 single point with band energies (13 atoms, 6×6×6 k-mesh, bands at 32 k-points): 93 s on 16 vCPUs (AMD EPYC).", "Together these used 4.4 vCPU-hours."]}}